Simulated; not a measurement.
{"formula": "LiPdAlF6", "space_group": "P-31c", "property": "electric field gradients and quadrupole couplings", "method": {"name": "r²SCAN", "program": "dft", "known_error": "In our tests on 74 crystals, none a known magnet or with a U, 83 quadrupole couplings lay typically 10% from the measured ones, but small ones can be far off, and in four salts with nearly degenerate d orbitals Fe's Mössbauer splittings were mostly 1.6 to 3 times too large."}, "notes": ["The gradients are for atoms at rest. Vzz is the tensor's principal value of largest size. A coupling is the size of eQVzz/h, for the isotope's tabulated quadrupole moment Q (Stone, IAEA, INDC(NDS)-0833, 2021).", "The gradients are those of the magnetic state, whose order, uneven filling of the orbitals or slight distortion can give a site a gradient or an asymmetry that the structure's symmetry forbids. Where it makes a site's atoms differ, the largest is given. An NQR line leaves out the hyperfine field of that order, which would split it.", "The remaining notes are on the crystal's structure and ground state.", "r²SCAN can choose the wrong magnetic order, or give one to a crystal that really has none."], "caution": "The crystal's structure or ground state is in some doubt; see the notes after the results.", "structure": {"cell": {"a": 4.974, "c": 9.133}, "sites": [["Li", "2c", "1/3", "2/3", 0.25], ["Pd", "2b", 0, 0, 0], ["Al", "2d", "2/3", "1/3", 0.25], ["F", "12i", 0.0265, 0.372, 0.639]], "relaxed_in": "r²SCAN", "starting_structure": "a calculated one from the Materials Project"}, "values": {"sites": {"Li": {"Vzz_1e21_V_per_m2": -0.015, "asymmetry": 0.0, "isotope": "7Li", "quadrupole_coupling_size_MHz": 0.015, "highest_NQR_line_MHz": 0.007}, "Pd": {"Vzz_1e21_V_per_m2": null}, "Al": {"Vzz_1e21_V_per_m2": 0.2, "asymmetry": 0.0, "Vzz_axis": "along c", "isotope": "27Al", "quadrupole_coupling_size_MHz": 0.718, "highest_NQR_line_MHz": 0.215}, "F": {"Vzz_1e21_V_per_m2": 9.17, "asymmetry": 0.62}}}, "ground_state": {"method": "r²SCAN", "program": "dft", "energy_above_hull_meV_per_atom": 0, "magnetic_order": "antiferromagnetic"}, "notes_on_the_results": {"notes": ["In 10²¹ V/m², Vzz comes out as −0.25 (asymmetry 0.00) at Pd. That isn't given as a value, since it's what is left of large parts that cancel, on which our codes have disagreed.", "By Löwdin's projections, Al's p orbital along the axis of Vzz holds 0.36 electrons, and the two across it 0.38 each on average. These counts move charge from anions to cations, so they compare only between sites with like neighbours, and to about 0.03 electron. In our tests an imbalance of under 0.2 electron followed the gradient poorly.", "The remaining notes are on the crystal's structure and ground state.", "Without a U, the gap in r²SCAN of a compound with moments on an open d shell can be several times too narrow."]}, "run_times": {"this_property": ["r²SCAN single point with electric field gradients (18 atoms, 256 k-points, spin-polarised): 10 s on 16 vCPUs (AMD EPYC).", "r²SCAN single point (18 atoms, 256 k-points, spin-polarised): 17 s on 16 vCPUs (AMD EPYC).", "Together these used 7.2 vCPU-minutes."]}}